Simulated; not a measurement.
{"formula": "MgPd2PtO6", "space_group": "Cmmm", "property": "effective masses", "method": {"name": "r²SCAN without spin–orbit coupling or phonons, as the bare bands' conductivity masses, averaged over each edge's carriers at 300 K", "program": "The DFT code and BoltzTraP2 26.3.1", "known_error": "Our tests don't cover masses that fail their checks, or that are from a gap under 0.1 eV."}, "notes": ["Carrier masses, by BoltzTraP2 on the DFT code's bands in r²SCAN without spin–orbit coupling, whose gap is 0.05 eV. They are averaged over the carriers in all of a band edge's valleys at 300 K, with one relaxation time. Below, k is in the reciprocal axes of the conventional cell. The figures in these notes are only a guide, and aren't given as values."], "caution": "Some of these results are doubtful; see the notes after them.", "values": {"electron_mass_mₑ": null, "hole_mass_mₑ": null}, "structure": {"cell": {"a": 7.094, "b": 9.887, "c": 3.153}, "sites": [["Mg", "2a", 0, 0, 0], ["Pd", "4f", 0.25, 0.25, 0.5], ["Pt", "2b", 0.5, 0, 0], ["O", "4j", 0, 0.149, 0.5], ["O", "8p", 0.2101, 0.3737, 0]], "relaxed_in": "r²SCAN", "starting_structure": "a calculated one from the Open Quantum Materials Database"}, "ground_state": {"method": "r²SCAN", "program": "dft", "energy_above_hull_meV_per_atom": 39, "magnetic_order": "none"}, "notes_on_the_results": {"notes": ["Electrons, whose edge lies at a point near k = (0, 0.42, 0.5): 0.95 mₑ along c, 1.30 along a and 3.82 along b, with a harmonic mean of 1.44. Their density-of-states mass, with all bands and valleys, is 2.31 mₑ. At the edge's own wavevector, the next band lies 0.51 eV higher. Among the states within 0.1 eV of the edge, that vertical distance falls to zero.", "Holes, whose edge lies at the zone-boundary point k = (0, 0, 0.5): 0.28 mₑ along c, 5.93 along a and 36.4 along b, with a harmonic mean of 0.80. Their density-of-states mass, with all bands and valleys, is 3.16 mₑ. At the edge's own wavevector, the next band lies 1.09 eV lower. Among the states within 0.1 eV of the edge, that vertical distance falls to about 0.99 eV.", "With a gap under 0.1 eV the masses are unsure, since a slight error in the levels could close it, or change a light mass greatly.", "The remaining notes are on the crystal's structure and ground state.", "In r²SCAN, a gap as narrow as this crystal's is often half the real one, or less."]}, "run_times": {"this_property": ["r²SCAN single point with band energies, 3 runs (10 atoms, 432 k-points): from 12 s (bands at 1 k-point) to 22 s (bands at 113 k-points) on 4 vCPUs (AMD EPYC), summing to 50 s.", "r²SCAN single point with band energies, 4 runs (10 atoms, 432 k-points): from 10 s (bands at 274 k-points) to 15 s (bands at 320 k-points) on 16 vCPUs (AMD EPYC), summing to 48 s.", "BoltzTraP2, band interpolation and Boltzmann transport (10 atoms, 3 bands, 690 irreducible k-points): 30 s on 4 vCPUs (AMD EPYC).", "Together these used 18 vCPU-minutes."]}}